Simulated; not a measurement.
{"property": "capture of carriers at a defect's level", "host": "Hf₀.₅Zr₀.₅O₂ in hafnia's polar orthorhombic form, with Hf and Zr in alternate (001) planes", "formula": "HfZrO4", "space_group": "Pc", "defect": "Sc on a site of Hf next to Ti on a site of Hf", "symbol": "Sc_Hf–Ti_Hf", "level": "(+2/+1)", "method": "Every value is calculated by DFT, and not measured, in our plane-wave PAW DFT code. Each is under its method's name: the screened hybrid HSE06; DD-r²SCAN, which is r²SCAN with a share of 1/ε∞ = 0.205 of unscreened exact exchange; the middle-range hybrid HISS; or plain r²SCAN, whose gap is too narrow. The cell has 144 sites, on r²SCAN's lattice, with one mean-value k-point and smooth cutoffs centred on 510 eV (HSE06 and HISS) and 540 eV (DD-r²SCAN and r²SCAN). Each charge's start came from a search of many sites, shapes and spins in r²SCAN and HSE06, on an earlier build. HSE06 relaxed those starts. To find two states that a downhill path joins, one charge's structure is then given the other charge and relaxed. Each method relaxed both states at those spins, and followed each along the line through the minima, with closed shells kept unpolarised. Lower electronic states were searched for at both minima's structures, and not at the other points. The points take a looser SCF tolerance than the default, which moved a test's energy by under 0.2 meV. Where the carrier leaves its orbital on the defect, the difference of the two curves is extended as a straight line. Levels have Kumagai and Oba's correction (Phys. Rev. B 89, 195205), and count from that method's own band edges. The ions beyond the cell are added, as a second vibration that a point charge displaces, to the relaxation energies, Huang–Rhys factors, light, barriers and cross-sections. Cross-sections follow Alkauskas, Yan and Van de Walle (Phys. Rev. B 90, 075202), on each method's anharmonic curves. All take HSE06's electron–phonon coupling with the bands within 26 meV of the edge, uncorrected for the cell's charge, and a point charge's Sommerfeld factor at HSE06's harmonic mean mass. That analysis is by our own code. There is no spin–orbit coupling, dispersion term, vibrational entropy or narrowing of the gap by vibrations.", "lab_check": {"result": "This kind missed most of the marks that were set before it was compared with measurements. Only its levels passed. The figures are HSE06's, mostly for Si, Ge and GaN, and no gate oxide or silicon nitride was checked.", "levels": "Passed in HSE06 and DD-r²SCAN, and missed in the other two. 55 of 57 were found, and missed by 0.13 eV on average (10% of the gap), and by up to 0.67. DD-r²SCAN's missed by 0.13, HISS's by 0.18 and r²SCAN's by 0.28. Differences within a host missed by 0.14 eV, which is 90% of their mean size, though those over 0.2 eV had the right sign in 93% of pairs. The only three in oxides (Ga₂O₃ and ZnO) were all about 0.4 eV too shallow (34 to 71% of their depth). HSE06's gaps of GaN and AlN are 8% too narrow, and the other hybrids' 5 to 16% too wide. Oxides' gaps may be further off.", "relaxation_energies": "Missed. 20 were too large by 0.17 eV on average (53% of the measured mean), as an offset and not a factor, and the other hybrids' were larger still. In GaN about 0.07 eV of that comes from how the measured ones are defined. Changes within a host were good to 28%, and those over 0.1 eV had the right sign in 96% of pairs. Ten phonon energies were 37% too low, largely as they leave out the ions beyond the cell.", "light": "Missed. All 16 energies were too low, by 0.45 eV on average (17%; DD-r²SCAN's missed by 12% and HISS's by 11%) and by up to 1.3 in ZnO, though changes over 0.2 eV within a host all had the right sign. Ten widths in GaN were within 11% on average, but their order was unreliable.", "cross_sections": "Missed badly. 30 of 44 got a value. The 16 that release under three times their relaxation energy were off by a median factor of 10, and by up to 10⁵. The other 14 were off by a median factor of about 6,000, and by up to 10¹⁰ or more, nearly all too low, as were all 7 at attractive centres.", "barriers": "Missed. The cross-sections' own had a value for only 11, which missed by 0.02 eV on average, or as much as their size. Of the 16 classical barriers on the curves, 8 were under 0.1 eV, and the rest were 0.12 to 2.3 eV. So a high barrier or a small cross-section here doesn't show that the real capture is slow."}, "known_error": "A random sample, of 69 levels of 25 defects, was repeated in HSE06 in a cell about twice as large, at one k-point. In gaps over 2 eV the levels moved by 0.3% of the gap on average, the relaxation energies by 1.5% of their mean and the barriers by 5% of theirs. In narrower gaps those were 1.3%, 7% and 27%, the last mostly in a few cases. Cross-sections typically moved under twofold, but at worst by over 10⁵ (in Ge). By the later, fuller set of those repeats, about one in nine distances between the minima, and one in seven Huang–Rhys factors, moved by 10% or more. Searching 26 crossings in all coordinates changed their barriers by about 20% of their mean, and lowered 5 by over 0.1 eV. In a small cell, VASP's HSE06 repeated 172 sums of the two relaxation energies to 0.3% of their mean in the wider gaps, and to 0.5% in the narrower. In one more it ended in another electronic state, and was 55% higher. A barrier that rests on an extended curve is rough. Searching 61 defects again, with three times the random moves, found a lower state at 7 of their 183 stable charges (4%).", "definitions": "Q is the mass-weighted distance along the straight line from the higher charge's minimum (x = 0) to the lower's (x = 1). A charge's relaxation energy is its energy at the other's structure above its own minimum. Its phonon energy is from the cell's curvature along Q about that minimum, and its Huang–Rhys factor counts the phonons in its relaxation. A barrier on the curves is the least classical energy at which the two states meet, with the carrier at its band's edge. Tunnelling or a crossing off the line can make a real activation energy far lower, and a repulsive centre's field adds to it. Marcus's is (released − λ)²/4λ, for the mean relaxation energy λ, where the two are within twofold. A capture is inverted if it releases more than the final charge's relaxation energy. Light's energies are vertical ones, between the level and that band's edge. They're given where they lie in the gap and both charges keep the carrier on the defect, and don't show that it glows. A width is at half height, for a Gaussian. It takes one vibration along the line for all those in the cell, and so is narrower than they would give wherever soft and stiff ones both take part. A cross-section is for direct capture by many phonons alone, into one final structure, and is the coefficient over √(3kT/m), with the density-of-states mass. It leaves out capture through excited or hydrogen-like states, other vibrations, Auger capture and light, so a real one can be far larger. The carrier is taken to be in its band, though many oxides trap holes by themselves. A host's atom between the sites, with an empty site beside it, has sometimes just swung aside by about 1 Å, with its bonds whole. A small v is a vacancy.", "notes_with_values_in_HSE06_unless_they_name_another_method": ["In this host HSE06 traps a hole with no defect, about 0.35 eV from its band's edge. So a defect binds one only by as much as its level is deeper than that.", "Some of these results are doubtful; see the notes after them."], "band_gap_eV": {"HSE06": 5.62, "DD-r²SCAN": 6.33, "HISS": 6.49, "r²SCAN": 4.47}, "level_above_valence_band_eV": {"HSE06": 0.29, "DD-r²SCAN": 0.68, "HISS": 0.77}, "distance_between_the_minima_u½Å": {"HSE06": 3.13, "DD-r²SCAN": 3.28, "HISS": 3.41}, "longest_move_of_an_atom_Å": {"HSE06": 0.15, "DD-r²SCAN": 0.16, "HISS": 0.17}, "part_of_each_relaxation_energy_from_ions_beyond_the_cell_eV": 0.29, "states": [{"charge": 2, "net_spin_μB": 3, "structure_in_HSE06": "One Sc lies on a 7-fold site of Hf, with 7 O at 2.08 to 2.25 Å. One Ti lies on a 7-fold site of Hf, with 7 O at 1.85 to 2.27 Å. Those two atoms are 3.98 Å apart.", "relaxation_is_a_rough_one_from_an_extended_curve_in": "HSE06, DD-r²SCAN and HISS", "relaxation_energy_eV": {"HSE06": 1.04, "DD-r²SCAN": 1.18, "HISS": 1.31}, "phonon_energy_meV": {"HSE06": 26, "DD-r²SCAN": 26, "HISS": 27}, "Huang_Rhys_factor": {"HSE06": 33.0, "DD-r²SCAN": 37.0, "HISS": 41.0}}, {"charge": 1, "net_spin_μB": 2, "structure_in_HSE06": "One Sc lies on a 7-fold site of Hf, with 7 O at 2.08 to 2.25 Å. One Ti lies on a 7-fold site of Hf, with 7 O at 1.84 to 2.29 Å. Those two atoms are 3.98 Å apart.", "relaxation_energy_eV": {"HSE06": 1.23, "DD-r²SCAN": 1.31, "HISS": 1.41}, "phonon_energy_meV": {"HSE06": 29, "DD-r²SCAN": 29, "HISS": 30}, "Huang_Rhys_factor": {"HSE06": 36.0, "DD-r²SCAN": 38.0, "HISS": 42.0}}], "electron_capture": {"reaction": "Sc_Hf–Ti_Hf(+2) + e⁻ → Sc_Hf–Ti_Hf(+1)", "centre": "attractive", "energy_released_eV": {"HSE06": 5.33, "DD-r²SCAN": 5.65, "HISS": 5.72}, "barrier_rests_on_an_extended_curve_in": "HSE06, DD-r²SCAN and HISS", "barrier_on_the_curves_eV": {"HSE06": "over 2.5", "DD-r²SCAN": "over 2.5", "HISS": "over 2.5"}, "Marcus's_barrier_eV": {"HSE06": "over 2.5", "DD-r²SCAN": "over 2.5", "HISS": "over 2.5"}, "emitted_light_eV": {"HSE06": 4.1, "DD-r²SCAN": 4.34, "HISS": 4.31}, "its_width_at_0_K_eV": {"HSE06": 0.53, "DD-r²SCAN": 0.54, "HISS": 0.55}, "doubts_on_the_cross_section": "In HSE06 the capture releases over three times its relaxation energy, where one vibration gives far too little, and other routes usually take over. An attractive centre often captures much faster through its hydrogen-like states.", "direct_multiphonon_cross_section_at_300_K_cm²": {"HSE06": "under 1e-24", "DD-r²SCAN": "under 1e-24", "HISS": "under 1e-24"}, "in_HSE06": {"coupling_eV_per_u½Å": 0.0058, "coupling_taken_at": "Sc_Hf–Ti_Hf(+2)", "Sommerfeld_factor_at_300_K": 18.0}}, "hole_capture": {"reaction": "Sc_Hf–Ti_Hf(+1) + h⁺ → Sc_Hf–Ti_Hf(+2)", "centre": "repulsive", "energy_released_eV": {"HSE06": 0.29, "DD-r²SCAN": 0.68, "HISS": 0.77}, "barrier_rests_on_an_extended_curve_in": "HSE06, DD-r²SCAN and HISS", "barrier_on_the_curves_eV": {"DD-r²SCAN": 0.06, "HISS": 0.06}, "Marcus's_barrier_eV": {"HSE06": 0.16, "DD-r²SCAN": 0.06, "HISS": 0.06}, "absorbed_light_that_frees_the_carrier_eV": {"HSE06": 1.52, "DD-r²SCAN": 1.99, "HISS": 2.18}, "direct_multiphonon_cross_section_at_300_K_cm²": {"HSE06": 3.3e-18, "DD-r²SCAN": 1.1e-16, "HISS": 9.4e-17}, "its_range_among_the_hybrids_in_decades": 1.5, "in_HSE06": {"coupling_eV_per_u½Å": 0.041, "coupling_taken_at": "Sc_Hf–Ti_Hf(+2)", "Sommerfeld_factor_at_300_K": 0.016, "coefficient_at_300_K_cm³_per_s": 2.5e-11, "cross_section_cm²": {"150 K": 7.8e-20, "450 K": 1.9e-17}, "its_activation_energy_near_300_K_eV": 0.13}}, "agreement_between_methods": {"the_level_lies": {"in the gap's lower half": "HSE06, DD-r²SCAN and HISS"}, "the_lower_barrier_on_the_curves_is": {"the hole's": "HSE06, DD-r²SCAN and HISS"}, "the_electron's_capture_is": {"inverted": "HSE06, DD-r²SCAN and HISS"}, "the_hole's_capture_is": {"not inverted": "HSE06, DD-r²SCAN and HISS"}, "range_of_λ_among_the_hybrids_as_percent_of_its_mean": 18}, "atoms_in_HSE06": {"orbital_that_takes_the_carrier": "By Löwdin's projections at x = 0.5 and one k-point, which can make like atoms differ, it has 56% on O13 (mostly p), 12% on O16 (mostly p) and 8% on O15 (mostly p), and 24% on the half of the atoms that is furthest from the defect.", "bonds_and_near_distances_that_change_most_Å_from_+2_to_+1": ["Zr1–O13 2.291 → 2.147", "Hf1–O13 2.266 → 2.142", "Hf2–O17 2.126 → 2.235", "O13–Hf2 2.146 → 2.037", "O16–Hf3 2.271 → 2.166", "Zr1–O14 2.189 → 2.282"], "columns": "atom | place at x = 0, in Å from the defect's middle | move to x = 1, in Å | moments at x = 0 and 1, in μB | Bader charges likewise", "nearest_atoms": ["Sc1 | 1.35 1.46 -0.05 | 0.01 0.01 0.01 | 0.01 0.01 | 2.18 2.18", "Ti1 | -1.35 -1.46 0.05 | 0.00 0.01 0.01 | -0.02 -0.02 | 2.44 2.43", "O1 | -2.00 0.10 -0.69 | -0.01 0.00 0.00 | 0.18 0.15 | -1.19 -1.20", "O2 | -2.65 -2.35 1.21 | 0.01 0.01 0.00 | 0.00 0.00 | -1.32 -1.33", "O3 | -0.35 -2.65 -1.22 | -0.01 0.00 0.00 | 0.00 0.00 | -1.33 -1.34", "O4 | -0.78 -0.45 1.76 | 0.00 0.01 -0.01 | 0.04 0.03 | -1.30 -1.30", "O5 | 2.37 2.78 -1.30 | 0.04 -0.03 0.00 | 0.02 0.00 | -1.37 -1.38", "O6 | -0.05 2.29 1.27 | 0.01 0.00 0.01 | 0.02 0.02 | -1.37 -1.37", "O7 | 2.95 0.27 -0.77 | 0.00 -0.01 0.00 | 0.06 0.06 | -1.35 -1.35", "O8 | 0.33 -0.32 -0.70 | 0.02 0.00 0.00 | 0.73 0.74 | -0.87 -0.86", "O9 | 2.58 2.67 1.27 | 0.01 0.00 0.00 | 0.00 0.00 | -1.38 -1.38", "O10 | -0.11 -2.79 1.25 | 0.00 0.00 0.01 | 0.00 0.00 | -1.35 -1.35", "O11 | -0.27 2.37 -1.31 | 0.00 -0.05 0.01 | 0.01 0.01 | -1.38 -1.38", "O12 | 1.85 0.25 1.77 | 0.00 0.01 0.00 | 0.77 0.77 | -0.86 -0.86", "Zr1 | 1.01 3.63 -2.65 | -0.02 0.05 0.10 | 0.00 0.00 | 2.74 2.75", "Hf1 | -1.37 3.57 0.04 | 0.06 0.08 -0.04 | 0.00 0.00 | 2.77 2.78", "O13 | 0.40 4.75 -0.75 | 0.02 -0.07 0.01 | 0.72 0.00 | -0.89 -1.38", "O14 | 2.55 2.65 -3.85 | 0.01 0.00 0.01 | 0.00 0.00 | -1.38 -1.38", "O15 | 3.00 5.37 -0.72 | 0.06 0.00 0.00 | 0.05 0.00 | -1.35 -1.38", "Hf2 | 1.37 6.50 0.03 | -0.06 -0.14 -0.04 | 0.00 0.00 | 2.78 2.79", "O16 | -2.14 5.27 -0.77 | -0.11 0.03 0.01 | 0.10 0.00 | -1.32 -1.38", "O17 | 2.58 7.74 1.25 | -0.01 -0.02 -0.01 | 0.00 0.00 | -1.38 -1.39", "Hf3 | -3.96 6.37 0.01 | -0.01 -0.01 -0.01 | 0.00 0.00 | 2.79 2.79"]}, "curves_in_HSE06": {"columns": "x | Q in u½Å | the cell's energy in eV above its own minimum, of Sc_Hf–Ti_Hf(+2) | of Sc_Hf–Ti_Hf(+1). Brackets mark a point that the curve leaves out, as one charge's electrons are changing their state there or before it, and a dash one that wasn't obtained.", "points": ["-1.78 | -5.57 | 2.602 | –", "-1.31 | -4.10 | 1.402 | –", "-0.86 | -2.71 | 0.604 | –", "-0.43 | -1.36 | 0.150 | (1.239)", "0.00 | 0.00 | 0.000 | 0.942", "0.25 | 0.78 | 0.047 | 0.538", "0.50 | 1.57 | 0.180 | 0.243", "0.75 | 2.35 | (0.368) | 0.062", "1.00 | 3.13 | (0.503) | 0.000", "1.38 | 4.31 | (0.640) | 0.148", "1.76 | 5.50 | – | 0.611", "2.13 | 6.68 | – | 1.413", "2.52 | 7.88 | – | 2.616"]}, "host_crystal": {"primitive_cell_Å": ["0.0000 5.0511 0.0000", "-0.0077 0.0000 5.0781", "5.2654 0.0000 -0.0080"], "supercell_matrix": [[-2, 1, -1], [1, -2, -1], [-1, -2, 1]], "nearest_image_Å": 12.5, "means_over_directions_in_r²SCAN": {"optical_permittivity": 4.88, "static_permittivity": 23.6, "mean_longitudinal_optical_phonon_meV": 83}, "masses_of_one_band_and_valley_in_HSE06": {"electron": {"density_of_states": 1.8, "harmonic_mean": 1.8}, "hole": {"density_of_states": 2.5, "harmonic_mean": 1.7}}}, "notes_on_the_results": {"notes_with_values_in_HSE06_unless_they_name_another_method": ["This Sc_Hf–Ti_Hf(+2) lies 0.15 eV above the lowest that was found at that charge, and so is metastable. The level between the two charges' lowest states is at 0.44 eV from the valence band's edge.", "The search for starts, in HSE06 or r²SCAN, met a state well under its own lowest Sc_Hf–Ti_Hf(+2), at this charge or another, in which the host had rearranged further or another defect had formed. That state wasn't taken as a start.", "The search for starts, in HSE06 or r²SCAN, met a state well under its own lowest Sc_Hf–Ti_Hf(+1), at this charge or another, in which the host had rearranged further or another defect had formed. That state wasn't taken as a start.", "In r²SCAN a carrier gathered on a few of the host's atoms on relaxing, so there are no values.", "With no defect, this host traps two holes in HSE06 as an O–O bond, and this level is little deeper than that, if at all. "]}, "run_times": ["HSE06 relaxation and search for lower electronic states in our DFT code, 4 runs (144 atoms): 45 to 72 s each on one H100.", "HSE06 in our DFT code: both charges' relaxations, the points of both curves, and the searches for lower electronic states (144 atoms): 270 s on one H100.", "HSE06 relaxation of the perfect supercell, and band edges in the primitive cell, in our DFT code (144 atoms): 24 s on one H200.", "HSE06 electron–phonon couplings with the band edges in our DFT code (144 atoms): 119 s on one H100.", "DD-r²SCAN in our DFT code: both charges' relaxations, the points of both curves, and the searches for lower electronic states (144 atoms): 367 s on one H100.", "DD-r²SCAN relaxation of the perfect supercell, and band edges in the primitive cell, in our DFT code (144 atoms): 24 s on one H200.", "HISS in our DFT code: both charges' relaxations, the points of both curves, and the searches for lower electronic states (144 atoms): 404 s on one H100.", "HISS relaxation of the perfect supercell, and band edges in the primitive cell, in our DFT code (144 atoms): 34 s on one H200.", "r²SCAN in our DFT code: both charges' relaxations, the points of both curves, and the searches for lower electronic states (144 atoms): 1,289 s on 32 vCPUs (Intel Xeon 6975P-C).", "r²SCAN relaxation of the perfect supercell, and band edges in the primitive cell, in our DFT code (144 atoms): 17 s on 32 vCPUs (AMD EPYC)."]}